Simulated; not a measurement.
{"material": "amorphous Ga₀.₆Al₀.₄O₁.₅ on GaN", "family": "amorphous insulators on GaN and silicon carbide", "design": {"channel": "GaN", "host": "Ga", "guest": "Al", "share": 0.4, "nitrogen": 0}, "what": "one periodic stack of amorphous Ga₀.₆Al₀.₄O₁.₅ and GaN(0001), with two interfaces", "formula": "Al21Ga151H18N120O87", "method": "Quenched from the melt with the learned potential PET-MAD, and partly relaxed in r²SCAN with the channel's inner planes held. The barriers use this stack's line-up, HSE06 edges for the channel, and dielectric-dependent PBE0 edges for the vibrating glass. The channel is two mirrored halves, whose backs are capped with hydrogen and face each other across a gap.", "check_against_measurements": {"summary": "Barriers for holes were compared with 18 photoemission values from three groups, mostly of simple oxides on GaN. A change of insulator within one group's values was 0.63 eV off, against 1.03 eV for predicting no change, but among the metal oxides alone it was hardly better than predicting no change. Barriers for electrons failed the same check (1.6 eV off, no better than no change), and oxynitrides, the interface's own dipole and the other properties are unchecked.", "properties": {"barrier for holes": {"bar": "missed, with an error in a change of 0.63 eV, where 0.5 was allowed and predicting no change gives 1.03", "least_change_taken_as_resolved": "0.65 eV"}}, "failed": {"barrier for electrons": "an error in a change of 1.63 eV, against a bar of 0.50 and 1.60 for predicting no change"}}, "known_limit": "Against 12 measured cases on GaN and SiC, ten of this method's conduction edges were within about 0.8 eV, as often high as low. MgO's was about 3 eV too low, and that of an oxide of Al and Ti 1.5 eV too high. So a change in the barrier for electrons between insulators was no better than predicting none.", "caveats": ["By our own rule, a cell is partly crystallised if its cations' strongest Bragg peak is over half a perfect crystal's. Glassy ones have 0.15 to 0.4 of it, and some lie between.", "The hybrid's gaps of these glasses can miss those of real films by about 2 eV either way. Silica's is 9.9 eV against a measured 8.9 (Afanas'ev and Stesmans, 2000), and MgO's barriers on GaN are 2.3 eV for holes and 0.1 for electrons, against a measured 1.2 and 2.8 (Supardan and colleagues, 2019)."], "against_photoemission": "This very pair wasn't compared. In the check's Ga₂O₃ on GaN, the insulator's conduction edge over the channel's valence edge is 0.38 eV below one group's measured value, and the barrier for holes is within 0.1 eV of one group's measured value. This design may miss by another amount.", "quench_ps": 13.8, "partly_crystallised": false, "strongest_bragg_peak_of_the_cations": 0.191, "barriers_ev": {"electrons": 1.715, "holes": 0.515}, "r2scan_gap_at_one_k_point_ev": 1.462, "largest_force_left_ev_angstrom": 0.077, "structure_from_learned_potential": {"lattice_angstrom": [[9.567, 5.524, 0.0], [-9.567, 5.524, 0.0], [0.0, 0.0, 47.541]], "sites_fractional": [["Ga", 0.9973, 0.4985, 0.5884], ["Ga", 0.1599, 0.8275, 0.5903], ["Ga", 0.9974, 0.9987, 0.592], ["Ga", 0.16, 0.3349, 0.588], ["Ga", 0.3322, 0.6663, 0.5881], ["Ga", 0.3288, 0.1722, 0.5919], ["Ga", 0.4966, 0.5005, 0.5892], ["Ga", 0.6612, 0.8309, 0.5914], ["Ga", 0.5017, 0.0019, 0.5893], ["Ga", 0.6605, 0.3291, 0.5902], ["Ga", 0.8279, 0.6667, 0.5925], ["Ga", 0.8347, 0.1687, 0.5879], ["N", 0.1649, 0.6664, 0.5755], ["N", 0.3298, 0.0017, 0.5794], ["N", 0.1624, 0.1665, 0.5771], ["N", 0.3312, 0.4989, 0.5757], ["N", 0.4991, 0.8346, 0.5759], ["N", 0.497, 0.3334, 0.5767], ["N", 0.6646, 0.6661, 0.5771], ["N", 0.8296, 0.9969, 0.5777], ["N", 0.6659, 0.1675, 0.5755], ["N", 0.8273, 0.5, 0.5783], ["N", 0.9945, 0.8298, 0.5772], ["N", 0.9971, 0.3336, 0.5742], ["Ga", 0.1666, 0.6669, 0.5351], ["Ga", 0.3327, 0.0004, 0.5365], ["Ga", 0.166, 0.166, 0.5359], ["Ga", 0.3333, 0.4999, 0.535], ["Ga", 0.5007, 0.8337, 0.5353], ["Ga", 0.4996, 0.3331, 0.5357], ["Ga", 0.6671, 0.667, 0.5359], ["Ga", 0.833, 0.9989, 0.5362], ["Ga", 0.6667, 0.167, 0.535], ["Ga", 0.8322, 0.5005, 0.5362], ["Ga", 0.9988, 0.8326, 0.5361], ["Ga", 0.9998, 0.3334, 0.5343], ["N", 0.0, 0.5, 0.5221], ["N", 0.1667, 0.8333, 0.5221], ["N", 0.0, 0.0, 0.5221], ["N", 0.1667, 0.3333, 0.5221], ["N", 0.3333, 0.6667, 0.5221], ["N", 0.3333, 0.1667, 0.5221], ["N", 0.5, 0.5, 0.5221], ["N", 0.6667, 0.8333, 0.5221], ["N", 0.5, 0.0, 0.5221], ["N", 0.6667, 0.3333, 0.5221], ["N", 0.8333, 0.6667, 0.5221], ["N", 0.8333, 0.1667, 0.5221], ["Ga", 0.0, 0.5, 0.4809], ["Ga", 0.1667, 0.8333, 0.4809], ["Ga", 0.0, 0.0, 0.4809], ["Ga", 0.1667, 0.3333, 0.4809], ["Ga", 0.3333, 0.6667, 0.4809], ["Ga", 0.3333, 0.1667, 0.4809], ["Ga", 0.5, 0.5, 0.4809], ["Ga", 0.6667, 0.8333, 0.4809], ["Ga", 0.5, 0.0, 0.4809], ["Ga", 0.6667, 0.3333, 0.4809], ["Ga", 0.8333, 0.6667, 0.4809], ["Ga", 0.8333, 0.1667, 0.4809], ["N", 0.1667, 0.6667, 0.4675], ["N", 0.3333, 1.0, 0.4675], ["N", 0.1667, 0.1667, 0.4675], ["N", 0.3333, 0.5, 0.4675], ["N", 0.5, 0.8333, 0.4675], ["N", 0.5, 0.3333, 0.4675], ["N", 0.6667, 0.6667, 0.4675], ["N", 0.8333, 1.0, 0.4675], ["N", 0.6667, 0.1667, 0.4675], ["N", 0.8333, 0.5, 0.4675], ["N", 0.0, 0.8333, 0.4675], ["N", 1.0, 0.3333, 0.4675], ["Ga", 0.1667, 0.6667, 0.4263], ["Ga", 0.3333, 1.0, 0.4263], ["Ga", 0.1667, 0.1667, 0.4263], ["Ga", 0.3333, 0.5, 0.4263], ["Ga", 0.5, 0.8333, 0.4263], ["Ga", 0.5, 0.3333, 0.4263], ["Ga", 0.6667, 0.6667, 0.4263], ["Ga", 0.8333, 1.0, 0.4263], ["Ga", 0.6667, 0.1667, 0.4263], ["Ga", 0.8333, 0.5, 0.4263], ["Ga", 0.0, 0.8333, 0.4263], ["Ga", 1.0, 0.3333, 0.4263], ["N", 0.0, 0.5, 0.4128], ["N", 0.1667, 0.8333, 0.4128], ["N", 0.0, 0.0, 0.4128], ["N", 0.1667, 0.3333, 0.4128], ["N", 0.3333, 0.6667, 0.4128], ["N", 0.3333, 0.1667, 0.4128], ["N", 0.5, 0.5, 0.4128], ["N", 0.6667, 0.8333, 0.4128], ["N", 0.5, 0.0, 0.4128], ["N", 0.6667, 0.3333, 0.4128], ["N", 0.8333, 0.6667, 0.4128], ["N", 0.8333, 0.1667, 0.4128], ["Ga", 0.0, 0.5, 0.3717], ["Ga", 0.1667, 0.8333, 0.3717], ["Ga", 0.0, 0.0, 0.3717], ["Ga", 0.1667, 0.3333, 0.3717], ["Ga", 0.3333, 0.6667, 0.3717], ["Ga", 0.3333, 0.1667, 0.3717], ["Ga", 0.5, 0.5, 0.3717], ["Ga", 0.6667, 0.8333, 0.3717], ["Ga", 0.5, 0.0, 0.3717], ["Ga", 0.6667, 0.3333, 0.3717], ["Ga", 0.8333, 0.6667, 0.3717], ["Ga", 0.8333, 0.1667, 0.3717], ["N", 0.1667, 0.6667, 0.3582], ["N", 0.3333, 1.0, 0.3582], ["N", 0.1667, 0.1667, 0.3582], ["N", 0.3333, 0.5, 0.3582], ["N", 0.5, 0.8333, 0.3582], ["N", 0.5, 0.3333, 0.3582], ["N", 0.6667, 0.6667, 0.3582], ["N", 0.8333, 1.0, 0.3582], ["N", 0.6667, 0.1667, 0.3582], ["N", 0.8333, 0.5, 0.3582], ["N", 0.0, 0.8333, 0.3582], ["N", 1.0, 0.3333, 0.3582], ["H", 0.3333, 1.0, 0.3367], ["H", 0.1667, 0.1667, 0.3367], ["H", 0.3333, 0.5, 0.3367], ["H", 0.5, 0.8333, 0.3367], ["H", 0.6667, 0.6667, 0.3367], ["H", 0.6667, 0.1667, 0.3367], ["H", 0.8333, 0.5, 0.3367], ["H", 0.0, 0.8333, 0.3367], ["H", 1.0, 0.3333, 0.3367], ["Ga", 0.0041, 0.5027, 0.001], ["Ga", 0.1696, 0.8345, 0.0062], ["Ga", 0.9962, 0.9968, 0.0005], ["Ga", 0.1656, 0.3301, 0.9977], ["Ga", 0.3371, 0.6612, 0.001], ["Ga", 0.3416, 0.1845, 0.999], ["Ga", 0.4907, 0.4776, 0.9997], ["Ga", 0.6646, 0.8256, 0.0005], ["Ga", 0.5078, 0.9955, 0.9971], ["Ga", 0.6778, 0.3379, 0.999], ["Ga", 0.8319, 0.6613, 0.0018], ["Ga", 0.8362, 0.1655, 0.0012], ["N", 0.1733, 0.6692, 0.0143], ["N", 0.3394, 0.0063, 0.0088], ["N", 0.1654, 0.1632, 0.0126], ["N", 0.332, 0.4924, 0.0131], ["N", 0.4995, 0.8297, 0.0138], ["N", 0.5113, 0.3292, 0.0155], ["N", 0.6594, 0.6529, 0.0133], ["N", 0.8309, 0.9957, 0.0146], ["N", 0.667, 0.1643, 0.0122], ["N", 0.8407, 0.5019, 0.015], ["N", 0.0013, 0.8326, 0.014], ["N", 0.0037, 0.3354, 0.0133], ["Ga", 0.1673, 0.6653, 0.0556], ["Ga", 0.3368, 0.0035, 0.0543], ["Ga", 0.1664, 0.1666, 0.0541], ["Ga", 0.3333, 0.4983, 0.0544], ["Ga", 0.5004, 0.8332, 0.0546], ["Ga", 0.5024, 0.3338, 0.0554], ["Ga", 0.6648, 0.6643, 0.0544], ["Ga", 0.8326, 0.9994, 0.055], ["Ga", 0.6667, 0.1669, 0.0538], ["Ga", 0.8337, 0.4996, 0.0552], ["Ga", 0.9986, 0.8335, 0.0556], ["Ga", 0.001, 0.3335, 0.0544], ["N", 0.0, 0.5, 0.0681], ["N", 0.1667, 0.8333, 0.0681], ["N", 0.0, 0.0, 0.0681], ["N", 0.1667, 0.3333, 0.0681], ["N", 0.3333, 0.6667, 0.0681], ["N", 0.3333, 0.1667, 0.0681], ["N", 0.5, 0.5, 0.0681], ["N", 0.6667, 0.8333, 0.0681], ["N", 0.5, 0.0, 0.0681], ["N", 0.6667, 0.3333, 0.0681], ["N", 0.8333, 0.6667, 0.0681], ["N", 0.8333, 0.1667, 0.0681], ["Ga", 0.0, 0.5, 0.1093], ["Ga", 0.1667, 0.8333, 0.1093], ["Ga", 0.0, 0.0, 0.1093], ["Ga", 0.1667, 0.3333, 0.1093], ["Ga", 0.3333, 0.6667, 0.1093], ["Ga", 0.3333, 0.1667, 0.1093], ["Ga", 0.5, 0.5, 0.1093], ["Ga", 0.6667, 0.8333, 0.1093], ["Ga", 0.5, 0.0, 0.1093], ["Ga", 0.6667, 0.3333, 0.1093], ["Ga", 0.8333, 0.6667, 0.1093], ["Ga", 0.8333, 0.1667, 0.1093], ["N", 0.1667, 0.6667, 0.1227], ["N", 0.3333, 1.0, 0.1227], ["N", 0.1667, 0.1667, 0.1227], ["N", 0.3333, 0.5, 0.1227], ["N", 0.5, 0.8333, 0.1227], ["N", 0.5, 0.3333, 0.1227], ["N", 0.6667, 0.6667, 0.1227], ["N", 0.8333, 1.0, 0.1227], ["N", 0.6667, 0.1667, 0.1227], ["N", 0.8333, 0.5, 0.1227], ["N", 0.0, 0.8333, 0.1227], ["N", 1.0, 0.3333, 0.1227], ["Ga", 0.1667, 0.6667, 0.1639], ["Ga", 0.3333, 1.0, 0.1639], ["Ga", 0.1667, 0.1667, 0.1639], ["Ga", 0.3333, 0.5, 0.1639], ["Ga", 0.5, 0.8333, 0.1639], ["Ga", 0.5, 0.3333, 0.1639], ["Ga", 0.6667, 0.6667, 0.1639], ["Ga", 0.8333, 1.0, 0.1639], ["Ga", 0.6667, 0.1667, 0.1639], ["Ga", 0.8333, 0.5, 0.1639], ["Ga", 0.0, 0.8333, 0.1639], ["Ga", 1.0, 0.3333, 0.1639], ["N", 0.0, 0.5, 0.1774], ["N", 0.1667, 0.8333, 0.1774], ["N", 0.0, 0.0, 0.1774], ["N", 0.1667, 0.3333, 0.1774], ["N", 0.3333, 0.6667, 0.1774], ["N", 0.3333, 0.1667, 0.1774], ["N", 0.5, 0.5, 0.1774], ["N", 0.6667, 0.8333, 0.1774], ["N", 0.5, 0.0, 0.1774], ["N", 0.6667, 0.3333, 0.1774], ["N", 0.8333, 0.6667, 0.1774], ["N", 0.8333, 0.1667, 0.1774], ["Ga", 0.0, 0.5, 0.2185], ["Ga", 0.1667, 0.8333, 0.2185], ["Ga", 0.0, 0.0, 0.2185], ["Ga", 0.1667, 0.3333, 0.2185], ["Ga", 0.3333, 0.6667, 0.2185], ["Ga", 0.3333, 0.1667, 0.2185], ["Ga", 0.5, 0.5, 0.2185], ["Ga", 0.6667, 0.8333, 0.2185], ["Ga", 0.5, 0.0, 0.2185], ["Ga", 0.6667, 0.3333, 0.2185], ["Ga", 0.8333, 0.6667, 0.2185], ["Ga", 0.8333, 0.1667, 0.2185], ["N", 0.1667, 0.6667, 0.232], ["N", 0.3333, 1.0, 0.232], ["N", 0.1667, 0.1667, 0.232], ["N", 0.3333, 0.5, 0.232], ["N", 0.5, 0.8333, 0.232], ["N", 0.5, 0.3333, 0.232], ["N", 0.6667, 0.6667, 0.232], ["N", 0.8333, 1.0, 0.232], ["N", 0.6667, 0.1667, 0.232], ["N", 0.8333, 0.5, 0.232], ["N", 0.0, 0.8333, 0.232], ["N", 1.0, 0.3333, 0.232], ["H", 0.3333, 1.0, 0.2534], ["H", 0.1667, 0.1667, 0.2534], ["H", 0.3333, 0.5, 0.2534], ["H", 0.5, 0.8333, 0.2534], ["H", 0.6667, 0.6667, 0.2534], ["H", 0.6667, 0.1667, 0.2534], ["H", 0.8333, 0.5, 0.2534], ["H", 0.0, 0.8333, 0.2534], ["H", 1.0, 0.3333, 0.2534], ["O", 0.3267, 0.6431, 0.9621], ["Ga", 0.3928, 0.1908, 0.8415], ["Al", 0.6864, 0.0145, 0.7514], ["Al", 0.9982, 0.9395, 0.7047], ["O", 0.3613, 0.9194, 0.7192], ["Ga", 0.9547, 0.1882, 0.7805], ["Ga", 0.7552, 0.7417, 0.8403], ["O", 0.5544, 0.4659, 0.7266], ["O", 0.0714, 0.1021, 0.7742], ["Ga", 0.4383, 0.5101, 0.7046], ["Ga", 0.1693, 0.65, 0.6451], ["Ga", 0.2744, 0.4832, 0.76], ["O", 0.6482, 0.2132, 0.8222], ["Al", 0.6584, 0.4075, 0.7064], ["O", 0.5676, 0.8431, 0.7347], ["Ga", 0.3106, 0.3694, 0.6431], ["Al", 0.3587, 0.6985, 0.8078], ["O", 0.0037, 0.2157, 0.6715], ["O", 0.85, 0.1717, 0.9628], ["O", 0.9145, 0.7609, 0.8596], ["O", 0.5188, 0.2508, 0.8724], ["O", 0.3393, 0.2247, 0.6303], ["O", 0.9336, 0.4159, 0.8556], ["O", 0.0125, 0.4913, 0.6261], ["O", 0.2481, 0.3371, 0.7364], ["O", 0.8511, 0.6827, 0.9631], ["Ga", 0.1236, 0.0619, 0.8911], ["Ga", 0.4852, 0.8373, 0.6464], ["O", 0.0101, 0.3541, 0.7202], ["O", 0.3588, 0.8495, 0.8201], ["Al", 0.8069, 0.0156, 0.8787], ["Ga", 0.6249, 0.7181, 0.8946], ["O", 0.7743, 0.0889, 0.7189], ["O", 0.9912, 0.8746, 0.7384], ["O", 0.1118, 0.1148, 0.7124], ["O", 0.3345, 0.6794, 0.6265], ["O", 0.6328, 0.1767, 0.9178], ["Al", 0.4949, 0.4022, 0.879], ["Ga", 0.4562, 0.0881, 0.7373], ["O", 0.024, 0.5538, 0.9632], ["O", 0.626, 0.5773, 0.8757], ["O", 0.298, 0.3828, 0.6811], ["O", 0.8408, 0.4645, 0.7125], ["O", 0.0813, 0.8739, 0.6812], ["O", 0.1558, 0.3554, 0.6269], ["O", 0.9029, 0.7069, 0.7765], ["Ga", 0.6795, 0.2423, 0.7851], ["O", 0.1463, 0.1605, 0.9227], ["O", 0.4153, 0.3716, 0.844], ["O", 0.5545, 0.0568, 0.7657], ["O", 0.6148, 0.244, 0.7224], ["O", 0.8482, 0.2027, 0.6261], ["Ga", 0.0635, 0.7648, 0.7534], ["O", 0.6226, 0.9388, 0.674], ["O", 0.6659, 0.7999, 0.9632], ["O", 0.4731, 0.6575, 0.8232], ["O", 0.3835, 0.3244, 0.9699], ["Al", 0.5618, 0.1208, 0.8849], ["Ga", 0.4887, 0.2562, 0.6543], ["O", 0.5195, 0.7692, 0.913], ["O", 0.2681, 0.7739, 0.9289], ["O", 0.4892, 0.5051, 0.629], ["O", 0.7106, 0.3795, 0.9621], ["O", 0.7743, 0.2312, 0.6744], ["O", 0.5926, 0.4184, 0.6737], ["O", 0.4062, 0.1102, 0.6779], ["Ga", 0.8053, 0.2715, 0.7208], ["O", 0.3734, 0.1245, 0.8072], ["O", 0.1045, 0.4775, 0.9135], ["O", 0.5756, 0.6589, 0.6821], ["O", 0.9336, 0.2395, 0.8177], ["Ga", 0.8003, 0.2437, 0.8415], ["Ga", 0.9178, 0.9035, 0.7756], ["Ga", 0.8543, 0.5272, 0.9458], ["Ga", 0.026, 0.4371, 0.8094], ["O", 0.837, 0.9134, 0.6918], ["O", 0.3671, 0.1866, 0.7491], ["Al", 0.0019, 0.3449, 0.6471], ["Ga", 0.0335, 0.5237, 0.7078], ["Ga", 0.8204, 0.0837, 0.6814], ["O", 0.1507, 0.7053, 0.8738], ["O", 0.9613, 0.9784, 0.962], ["O", 0.7029, 0.8436, 0.8646], ["O", 0.3142, 0.796, 0.6678], ["Al", 0.9262, 0.7422, 0.8955], ["O", 0.806, 0.9883, 0.7718], ["O", 0.0088, 0.9874, 0.6296], ["O", 0.3334, 0.6718, 0.7715], ["O", 0.8045, 0.7746, 0.9138], ["O", 0.9113, 0.5834, 0.9091], ["O", 0.2123, 0.0763, 0.8577], ["O", 0.1172, 0.7798, 0.6285], ["Al", 0.2428, 0.8488, 0.8979], ["O", 0.5446, 0.0082, 0.6276], ["O", 0.1006, 0.8859, 0.9037], ["Al", 0.1912, 0.7456, 0.8382], ["Ga", 0.9858, 0.1431, 0.9422], ["O", 0.0929, 0.5071, 0.6726], ["Al", 0.2938, 0.9482, 0.8013], ["O", 0.137, 0.8556, 0.8234], ["Al", 0.2903, 0.3165, 0.9374], ["O", 0.3418, 0.5876, 0.7226], ["O", 0.622, 0.789, 0.6295], ["Ga", 0.3556, 0.757, 0.7355], ["O", 0.1313, 0.6732, 0.7308], ["Al", 0.8173, 0.8152, 0.9492], ["Al", 0.787, 0.5443, 0.7924], ["O", 0.6853, 0.5883, 0.8159], ["Ga", 0.4858, 0.5057, 0.8159], ["O", 0.8081, 0.6847, 0.6336], ["Al", 0.6885, 0.1685, 0.6421], ["O", 0.9724, 0.0376, 0.8705], ["Ga", 0.7018, 0.0923, 0.9374], ["O", 0.8818, 0.462, 0.7989], ["O", 0.8935, 0.8915, 0.8157], ["O", 0.1072, 0.3847, 0.78], ["Ga", 0.9972, 0.8341, 0.6447], ["O", 0.1451, 0.3153, 0.9589], ["O", 0.4012, 0.3874, 0.9095], ["Ga", 0.6436, 0.8304, 0.7011], ["O", 0.6407, 0.3896, 0.7755], ["Ga", 0.0186, 0.5168, 0.8859], ["Ga", 0.2856, 0.9292, 0.6837], ["Ga", 0.0396, 0.9356, 0.8402], ["Al", 0.4391, 0.7972, 0.9403], ["Al", 0.6346, 0.6487, 0.6465], ["O", 0.8115, 0.2248, 0.763], ["O", 0.3984, 0.9715, 0.8844], ["O", 0.4149, 0.4456, 0.7797], ["Al", 0.1697, 0.5937, 0.9407], ["O", 0.6286, 0.2785, 0.6282], ["O", 0.5348, 0.9603, 0.9594], ["O", 0.2301, 0.8914, 0.7682], ["O", 0.1805, 0.5958, 0.8224], ["Ga", 0.124, 0.2897, 0.7027], ["Al", 0.488, 0.367, 0.7583], ["O", 0.7166, 0.1087, 0.8695], ["O", 0.8283, 0.0522, 0.9166], ["Al", 0.1938, 0.1611, 0.7462]]}, "structure_after_r2scan": {"lattice_angstrom": [[9.567, 5.524, 0.0], [-9.567, 5.524, 0.0], [0.0, 0.0, 47.541]], "sites_fractional": [["Ga", 0.9978, 0.499, 0.5886], ["Ga", 0.1598, 0.8278, 0.5904], ["Ga", 0.9983, 0.9992, 0.5918], ["Ga", 0.1602, 0.3352, 0.5886], ["Ga", 0.3321, 0.667, 0.5884], ["Ga", 0.3295, 0.1731, 0.5921], ["Ga", 0.497, 0.5011, 0.5895], ["Ga", 0.661, 0.8314, 0.5916], ["Ga", 0.5018, 0.0018, 0.5894], ["Ga", 0.66, 0.3294, 0.5898], ["Ga", 0.8283, 0.6678, 0.5927], ["Ga", 0.8355, 0.1695, 0.5876], ["N", 0.1651, 0.6671, 0.5755], ["N", 0.33, 0.0023, 0.5795], ["N", 0.1632, 0.1676, 0.5771], ["N", 0.3313, 0.4996, 0.576], ["N", 0.499, 0.8346, 0.5759], ["N", 0.4969, 0.3344, 0.5766], ["N", 0.6648, 0.6669, 0.5772], ["N", 0.8299, 0.9972, 0.5777], ["N", 0.666, 0.1676, 0.5753], ["N", 0.8277, 0.5006, 0.5783], ["N", 0.9947, 0.83, 0.5771], ["N", 0.9984, 0.3348, 0.5742], ["Ga", 0.1667, 0.667, 0.5352], ["Ga", 0.3327, 0.0005, 0.5367], ["Ga", 0.1662, 0.1664, 0.5361], ["Ga", 0.3332, 0.4999, 0.5353], ["Ga", 0.5006, 0.8337, 0.5354], ["Ga", 0.4994, 0.3333, 0.5357], ["Ga", 0.6671, 0.667, 0.5361], ["Ga", 0.8329, 0.9989, 0.5363], ["Ga", 0.6667, 0.1669, 0.535], ["Ga", 0.8323, 0.5007, 0.5364], ["Ga", 0.9987, 0.8325, 0.5362], ["Ga", 0.0002, 0.3337, 0.5344], ["N", 0.0, 0.5, 0.5221], ["N", 0.1667, 0.8333, 0.5221], ["N", 0.0, 0.0, 0.5221], ["N", 0.1667, 0.3333, 0.5221], ["N", 0.3333, 0.6667, 0.5221], ["N", 0.3333, 0.1667, 0.5221], ["N", 0.5, 0.5, 0.5221], ["N", 0.6667, 0.8333, 0.5221], ["N", 0.5, 0.0, 0.5221], ["N", 0.6667, 0.3333, 0.5221], ["N", 0.8333, 0.6667, 0.5221], ["N", 0.8333, 0.1667, 0.5221], ["Ga", 0.0, 0.5, 0.4809], ["Ga", 0.1667, 0.8333, 0.4809], ["Ga", 0.0, 0.0, 0.4809], ["Ga", 0.1667, 0.3333, 0.4809], ["Ga", 0.3333, 0.6667, 0.4809], ["Ga", 0.3333, 0.1667, 0.4809], ["Ga", 0.5, 0.5, 0.4809], ["Ga", 0.6667, 0.8333, 0.4809], ["Ga", 0.5, 0.0, 0.4809], ["Ga", 0.6667, 0.3333, 0.4809], ["Ga", 0.8333, 0.6667, 0.4809], ["Ga", 0.8333, 0.1667, 0.4809], ["N", 0.1667, 0.6667, 0.4675], ["N", 0.3333, 1.0, 0.4675], ["N", 0.1667, 0.1667, 0.4675], ["N", 0.3333, 0.5, 0.4675], ["N", 0.5, 0.8333, 0.4675], ["N", 0.5, 0.3333, 0.4675], ["N", 0.6667, 0.6667, 0.4675], ["N", 0.8333, 1.0, 0.4675], ["N", 0.6667, 0.1667, 0.4675], ["N", 0.8333, 0.5, 0.4675], ["N", 0.0, 0.8333, 0.4675], ["N", 1.0, 0.3333, 0.4675], ["Ga", 0.1667, 0.6667, 0.4263], ["Ga", 0.3333, 1.0, 0.4263], ["Ga", 0.1667, 0.1667, 0.4263], ["Ga", 0.3333, 0.5, 0.4263], ["Ga", 0.5, 0.8333, 0.4263], ["Ga", 0.5, 0.3333, 0.4263], ["Ga", 0.6667, 0.6667, 0.4263], ["Ga", 0.8333, 1.0, 0.4263], ["Ga", 0.6667, 0.1667, 0.4263], ["Ga", 0.8333, 0.5, 0.4263], ["Ga", 0.0, 0.8333, 0.4263], ["Ga", 1.0, 0.3333, 0.4263], ["N", 0.0, 0.5, 0.4128], ["N", 0.1667, 0.8333, 0.4128], ["N", 0.0, 0.0, 0.4128], ["N", 0.1667, 0.3333, 0.4128], ["N", 0.3333, 0.6667, 0.4128], ["N", 0.3333, 0.1667, 0.4128], ["N", 0.5, 0.5, 0.4128], ["N", 0.6667, 0.8333, 0.4128], ["N", 0.5, 0.0, 0.4128], ["N", 0.6667, 0.3333, 0.4128], ["N", 0.8333, 0.6667, 0.4128], ["N", 0.8333, 0.1667, 0.4128], ["Ga", 0.0, 0.5, 0.3717], ["Ga", 0.1667, 0.8333, 0.3717], ["Ga", 0.0, 0.0, 0.3717], ["Ga", 0.1667, 0.3333, 0.3717], ["Ga", 0.3333, 0.6667, 0.3717], ["Ga", 0.3333, 0.1667, 0.3717], ["Ga", 0.5, 0.5, 0.3717], ["Ga", 0.6667, 0.8333, 0.3717], ["Ga", 0.5, 0.0, 0.3717], ["Ga", 0.6667, 0.3333, 0.3717], ["Ga", 0.8333, 0.6667, 0.3717], ["Ga", 0.8333, 0.1667, 0.3717], ["N", 0.1667, 0.6667, 0.3582], ["N", 0.3333, 1.0, 0.3582], ["N", 0.1667, 0.1667, 0.3582], ["N", 0.3333, 0.5, 0.3582], ["N", 0.5, 0.8333, 0.3582], ["N", 0.5, 0.3333, 0.3582], ["N", 0.6667, 0.6667, 0.3582], ["N", 0.8333, 1.0, 0.3582], ["N", 0.6667, 0.1667, 0.3582], ["N", 0.8333, 0.5, 0.3582], ["N", 0.0, 0.8333, 0.3582], ["N", 1.0, 0.3333, 0.3582], ["H", 0.3333, 1.0, 0.3367], ["H", 0.1667, 0.1667, 0.3367], ["H", 0.3333, 0.5, 0.3367], ["H", 0.5, 0.8333, 0.3367], ["H", 0.6667, 0.6667, 0.3367], ["H", 0.6667, 0.1667, 0.3367], ["H", 0.8333, 0.5, 0.3367], ["H", 0.0, 0.8333, 0.3367], ["H", 1.0, 0.3333, 0.3367], ["Ga", 0.0043, 0.5046, 0.0008], ["Ga", 0.169, 0.8354, 0.0056], ["Ga", 0.9974, 0.9998, 0.0004], ["Ga", 0.1664, 0.333, 0.9978], ["Ga", 0.3383, 0.6641, 0.0008], ["Ga", 0.3422, 0.1869, 0.9987], ["Ga", 0.4914, 0.4803, 0.9993], ["Ga", 0.6657, 0.8283, 0.0004], ["Ga", 0.5085, 0.998, 0.9972], ["Ga", 0.6779, 0.3409, 0.9987], ["Ga", 0.8322, 0.6636, 0.0014], ["Ga", 0.8365, 0.1678, 0.001], ["N", 0.174, 0.6709, 0.0143], ["N", 0.3393, 0.0078, 0.009], ["N", 0.1663, 0.1659, 0.0127], ["N", 0.3333, 0.4953, 0.0131], ["N", 0.5007, 0.8322, 0.0138], ["N", 0.5114, 0.3316, 0.0154], ["N", 0.66, 0.6551, 0.0132], ["N", 0.8321, 0.9984, 0.0146], ["N", 0.6676, 0.1671, 0.0122], ["N", 0.8414, 0.5045, 0.015], ["N", 0.0017, 0.835, 0.014], ["N", 0.0041, 0.3375, 0.0134], ["Ga", 0.1674, 0.6656, 0.0554], ["Ga", 0.3368, 0.0037, 0.054], ["Ga", 0.1664, 0.1669, 0.054], ["Ga", 0.3334, 0.4987, 0.0543], ["Ga", 0.5005, 0.8334, 0.0545], ["Ga", 0.5025, 0.3341, 0.0552], ["Ga", 0.6647, 0.6643, 0.0542], ["Ga", 0.8327, 0.9998, 0.0549], ["Ga", 0.6667, 0.1674, 0.0537], ["Ga", 0.8337, 0.4999, 0.0551], ["Ga", 0.9987, 0.8337, 0.0553], ["Ga", 0.001, 0.3338, 0.0543], ["N", 0.0, 0.5, 0.0681], ["N", 0.1667, 0.8333, 0.0681], ["N", 0.0, 0.0, 0.0681], ["N", 0.1667, 0.3333, 0.0681], ["N", 0.3333, 0.6667, 0.0681], ["N", 0.3333, 0.1667, 0.0681], ["N", 0.5, 0.5, 0.0681], ["N", 0.6667, 0.8333, 0.0681], ["N", 0.5, 0.0, 0.0681], ["N", 0.6667, 0.3333, 0.0681], ["N", 0.8333, 0.6667, 0.0681], ["N", 0.8333, 0.1667, 0.0681], ["Ga", 0.0, 0.5, 0.1093], ["Ga", 0.1667, 0.8333, 0.1093], ["Ga", 0.0, 0.0, 0.1093], ["Ga", 0.1667, 0.3333, 0.1093], ["Ga", 0.3333, 0.6667, 0.1093], ["Ga", 0.3333, 0.1667, 0.1093], ["Ga", 0.5, 0.5, 0.1093], ["Ga", 0.6667, 0.8333, 0.1093], ["Ga", 0.5, 0.0, 0.1093], ["Ga", 0.6667, 0.3333, 0.1093], ["Ga", 0.8333, 0.6667, 0.1093], ["Ga", 0.8333, 0.1667, 0.1093], ["N", 0.1667, 0.6667, 0.1227], ["N", 0.3333, 1.0, 0.1227], ["N", 0.1667, 0.1667, 0.1227], ["N", 0.3333, 0.5, 0.1227], ["N", 0.5, 0.8333, 0.1227], ["N", 0.5, 0.3333, 0.1227], ["N", 0.6667, 0.6667, 0.1227], ["N", 0.8333, 1.0, 0.1227], ["N", 0.6667, 0.1667, 0.1227], ["N", 0.8333, 0.5, 0.1227], ["N", 0.0, 0.8333, 0.1227], ["N", 1.0, 0.3333, 0.1227], ["Ga", 0.1667, 0.6667, 0.1639], ["Ga", 0.3333, 1.0, 0.1639], ["Ga", 0.1667, 0.1667, 0.1639], ["Ga", 0.3333, 0.5, 0.1639], ["Ga", 0.5, 0.8333, 0.1639], ["Ga", 0.5, 0.3333, 0.1639], ["Ga", 0.6667, 0.6667, 0.1639], ["Ga", 0.8333, 1.0, 0.1639], ["Ga", 0.6667, 0.1667, 0.1639], ["Ga", 0.8333, 0.5, 0.1639], ["Ga", 0.0, 0.8333, 0.1639], ["Ga", 1.0, 0.3333, 0.1639], ["N", 0.0, 0.5, 0.1774], ["N", 0.1667, 0.8333, 0.1774], ["N", 0.0, 0.0, 0.1774], ["N", 0.1667, 0.3333, 0.1774], ["N", 0.3333, 0.6667, 0.1774], ["N", 0.3333, 0.1667, 0.1774], ["N", 0.5, 0.5, 0.1774], ["N", 0.6667, 0.8333, 0.1774], ["N", 0.5, 0.0, 0.1774], ["N", 0.6667, 0.3333, 0.1774], ["N", 0.8333, 0.6667, 0.1774], ["N", 0.8333, 0.1667, 0.1774], ["Ga", 0.0, 0.5, 0.2185], ["Ga", 0.1667, 0.8333, 0.2185], ["Ga", 0.0, 0.0, 0.2185], ["Ga", 0.1667, 0.3333, 0.2185], ["Ga", 0.3333, 0.6667, 0.2185], ["Ga", 0.3333, 0.1667, 0.2185], ["Ga", 0.5, 0.5, 0.2185], ["Ga", 0.6667, 0.8333, 0.2185], ["Ga", 0.5, 0.0, 0.2185], ["Ga", 0.6667, 0.3333, 0.2185], ["Ga", 0.8333, 0.6667, 0.2185], ["Ga", 0.8333, 0.1667, 0.2185], ["N", 0.1667, 0.6667, 0.232], ["N", 0.3333, 1.0, 0.232], ["N", 0.1667, 0.1667, 0.232], ["N", 0.3333, 0.5, 0.232], ["N", 0.5, 0.8333, 0.232], ["N", 0.5, 0.3333, 0.232], ["N", 0.6667, 0.6667, 0.232], ["N", 0.8333, 1.0, 0.232], ["N", 0.6667, 0.1667, 0.232], ["N", 0.8333, 0.5, 0.232], ["N", 0.0, 0.8333, 0.232], ["N", 1.0, 0.3333, 0.232], ["H", 0.3333, 1.0, 0.2534], ["H", 0.1667, 0.1667, 0.2534], ["H", 0.3333, 0.5, 0.2534], ["H", 0.5, 0.8333, 0.2534], ["H", 0.6667, 0.6667, 0.2534], ["H", 0.6667, 0.1667, 0.2534], ["H", 0.8333, 0.5, 0.2534], ["H", 0.0, 0.8333, 0.2534], ["H", 1.0, 0.3333, 0.2534], ["O", 0.3288, 0.6496, 0.962], ["Ga", 0.397, 0.198, 0.8418], ["Al", 0.6851, 0.0125, 0.7524], ["Al", 0.9999, 0.9455, 0.7051], ["O", 0.3662, 0.9224, 0.7197], ["Ga", 0.9588, 0.193, 0.7825], ["Ga", 0.7582, 0.7515, 0.84], ["O", 0.5567, 0.4665, 0.7269], ["O", 0.0753, 0.1083, 0.7748], ["Ga", 0.4391, 0.5105, 0.7056], ["Ga", 0.1696, 0.6518, 0.6457], ["Ga", 0.2782, 0.4864, 0.7609], ["O", 0.6529, 0.2255, 0.8241], ["Al", 0.66, 0.4057, 0.707], ["O", 0.5706, 0.8449, 0.7354], ["Ga", 0.3124, 0.3712, 0.6438], ["Al", 0.366, 0.705, 0.8086], ["O", 0.9993, 0.2191, 0.6726], ["O", 0.8507, 0.1766, 0.9629], ["O", 0.9166, 0.7693, 0.8599], ["O", 0.5203, 0.2589, 0.8734], ["O", 0.3416, 0.2276, 0.6303], ["O", 0.9379, 0.4256, 0.8568], ["O", 0.0163, 0.4932, 0.6261], ["O", 0.2524, 0.3422, 0.7368], ["O", 0.8538, 0.6893, 0.963], ["Ga", 0.1254, 0.0713, 0.8907], ["Ga", 0.4857, 0.8395, 0.6473], ["O", 0.0146, 0.3599, 0.7219], ["O", 0.363, 0.8551, 0.8203], ["Al", 0.8099, 0.0245, 0.8787], ["Ga", 0.6276, 0.7276, 0.8945], ["O", 0.7728, 0.0999, 0.7209], ["O", 0.9993, 0.8845, 0.739], ["O", 0.1145, 0.1204, 0.7128], ["O", 0.3347, 0.683, 0.6267], ["O", 0.6357, 0.1853, 0.9188], ["Al", 0.4956, 0.4099, 0.8794], ["Ga", 0.457, 0.0898, 0.7384], ["O", 0.0244, 0.5579, 0.9632], ["O", 0.626, 0.5848, 0.876], ["O", 0.299, 0.3865, 0.6815], ["O", 0.843, 0.4663, 0.7141], ["O", 0.0808, 0.8767, 0.6816], ["O", 0.156, 0.3544, 0.6274], ["O", 0.9034, 0.7136, 0.7764], ["Ga", 0.6698, 0.2377, 0.7868], ["O", 0.1473, 0.1689, 0.9225], ["O", 0.4179, 0.3782, 0.8441], ["O", 0.5556, 0.0571, 0.767], ["O", 0.6169, 0.2463, 0.7243], ["O", 0.8504, 0.2075, 0.6254], ["Ga", 0.0666, 0.7706, 0.7542], ["O", 0.6197, 0.9364, 0.6754], ["O", 0.6696, 0.8062, 0.9632], ["O", 0.486, 0.669, 0.823], ["O", 0.3832, 0.3275, 0.9698], ["Al", 0.5648, 0.1303, 0.8858], ["Ga", 0.4896, 0.2556, 0.6548], ["O", 0.5225, 0.7802, 0.9129], ["O", 0.2671, 0.7805, 0.9294], ["O", 0.4905, 0.508, 0.6292], ["O", 0.7105, 0.388, 0.9621], ["O", 0.7663, 0.2304, 0.6733], ["O", 0.5958, 0.416, 0.6741], ["O", 0.4027, 0.1105, 0.6782], ["Ga", 0.8126, 0.283, 0.7272], ["O", 0.3829, 0.1309, 0.8076], ["O", 0.1095, 0.4849, 0.9137], ["O", 0.5778, 0.6585, 0.6825], ["O", 0.9373, 0.2467, 0.8192], ["Ga", 0.8061, 0.2553, 0.8428], ["Ga", 0.9221, 0.9095, 0.7759], ["Ga", 0.8557, 0.5337, 0.9456], ["Ga", 0.034, 0.4449, 0.8103], ["O", 0.8379, 0.9204, 0.6934], ["O", 0.3698, 0.191, 0.7498], ["Al", 0.0017, 0.3461, 0.6475], ["Ga", 0.0357, 0.527, 0.7086], ["Ga", 0.8132, 0.0923, 0.6834], ["O", 0.1554, 0.715, 0.8743], ["O", 0.9646, 0.9849, 0.9619], ["O", 0.706, 0.8531, 0.8646], ["O", 0.3134, 0.7991, 0.668], ["Al", 0.9297, 0.7515, 0.8957], ["O", 0.8099, 0.9947, 0.7725], ["O", 0.0134, 0.989, 0.6292], ["O", 0.3361, 0.6751, 0.7723], ["O", 0.8073, 0.7828, 0.9137], ["O", 0.9157, 0.5928, 0.9093], ["O", 0.2153, 0.0837, 0.8576], ["O", 0.1159, 0.7797, 0.6285], ["Al", 0.245, 0.8584, 0.8984], ["O", 0.5472, 0.008, 0.6273], ["O", 0.1033, 0.8954, 0.904], ["Al", 0.1963, 0.7508, 0.8386], ["Ga", 0.9874, 0.1496, 0.942], ["O", 0.0919, 0.5095, 0.6732], ["Al", 0.298, 0.9539, 0.8019], ["O", 0.1418, 0.8612, 0.8238], ["Al", 0.2903, 0.3228, 0.9375], ["O", 0.3447, 0.5918, 0.7229], ["O", 0.6222, 0.7914, 0.6297], ["Ga", 0.358, 0.7595, 0.7363], ["O", 0.1334, 0.6791, 0.7311], ["Al", 0.8207, 0.8221, 0.9491], ["Al", 0.7937, 0.5512, 0.7934], ["O", 0.6912, 0.5954, 0.8165], ["Ga", 0.4929, 0.5133, 0.8163], ["O", 0.8087, 0.6882, 0.6335], ["Al", 0.6895, 0.1708, 0.6411], ["O", 0.9754, 0.0485, 0.8704], ["Ga", 0.7028, 0.0957, 0.9372], ["O", 0.9008, 0.4853, 0.8006], ["O", 0.8981, 0.8996, 0.8159], ["O", 0.1107, 0.389, 0.7808], ["Ga", 0.9985, 0.8362, 0.6452], ["O", 0.1463, 0.3222, 0.9591], ["O", 0.4021, 0.3957, 0.9099], ["Ga", 0.6454, 0.8289, 0.7018], ["O", 0.6461, 0.394, 0.7768], ["Ga", 0.0247, 0.5274, 0.8865], ["Ga", 0.2853, 0.9303, 0.6849], ["Ga", 0.0438, 0.9409, 0.8403], ["Al", 0.4383, 0.8043, 0.94], ["Al", 0.6355, 0.6524, 0.6468], ["O", 0.8149, 0.2358, 0.7663], ["O", 0.4023, 0.9802, 0.8856], ["O", 0.4202, 0.4507, 0.7803], ["Al", 0.1712, 0.5999, 0.941], ["O", 0.6246, 0.2766, 0.6274], ["O", 0.5339, 0.965, 0.9595], ["O", 0.234, 0.8982, 0.7687], ["O", 0.191, 0.6006, 0.8241], ["Ga", 0.1248, 0.2934, 0.7033], ["Al", 0.4933, 0.3711, 0.7592], ["O", 0.719, 0.1176, 0.8704], ["O", 0.8299, 0.0578, 0.9167], ["Al", 0.1966, 0.1659, 0.7466]]}, "definitions": "The barrier for holes is the channel's valence edge less the insulator's, and that for electrons is the insulator's conduction edge less the channel's. By our own rule, the glass's valence edge passes over one filled level for every 20 anions, which in oxides usually puts it 0.2 to 0.7 eV under the highest, and with nitrogen can put it further. Its conduction edge passes over up to as many empty levels that are spread over fewer than ten atoms.", "run_times": ["r²SCAN and HSE06 on the channel's crystal (4 atoms): 11 s on 16 vCPUs (Intel Xeon).", "melt, quench and vibrations of the glass with PET-MAD, 6 runs (125 atoms): 1,431 to 3,516 s each on 4 vCPUs (AMD EPYC, Intel Xeon).", "r²SCAN relaxation of the glass in the DFT code, 6 runs (125 atoms): 185 to 654 s each on 16 vCPUs (AMD EPYC, Intel Xeon).", "levels of the glass in the DFT code, once with HSE06 and twice with dielectric-dependent PBE0, 6 runs (125 atoms): 289 to 630 s each on 16 vCPUs (AMD EPYC, Intel Xeon).", "melt and quench of the insulator on the channel with PET-MAD, 10 runs (307 atoms): 743 to 2,523 s each on 16 vCPUs (AMD EPYC, Intel Xeon).", "r²SCAN relaxation of the stack in the DFT code, 10 runs (397 atoms): 287 to 835 s each on 16 vCPUs (AMD EPYC, Intel Xeon)."]}